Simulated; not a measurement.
{"formula": "Sb2P5O16", "space_group": "Pc", "property": "relaxed structure and formation energy", "method": {"name": "r²SCAN", "program": "dft", "known_error": "On oxides and halides in our tests, it missed measured formation enthalpies by 0.07 eV per atom and volumes by 1% on average. Its competing phases and elements may have used any of our builds. Put on one zero, their energies agreed within 0.13 meV per atom in nine of ten, but about one magnetic run in fifty ended in another state."}, "notes": ["The values with spin–orbit coupling rest on a further run, with no atom moved and the spins started along c. All the others leave it out.", "The hull is built from a list of measured and predicted phases of these elements, in the same method. Most of those were relaxed by a learned potential and then loosely by DFT, which in a few left the potential's cell as it was.", "A label such as Sb1 counts that element's sites, in the structure's order.", "The formation energy is relative to rhombohedral Sb, black P (measured enthalpies usually start from red P or else from white P, which lies higher) and O₂ molecules.", "Our list of phases has no other structure of this formula, so none was compared.", "The relaxed crystal is itself among the listed phases, one from the Materials Project.", "r²SCAN can choose the wrong magnetic order, or give one to a crystal that really has none."], "caution": "Some of these results are doubtful; see the notes after them.", "structure": {"cell": {"a": 7.311, "b": 10.575, "c": 10.509, "beta": 111.26}, "sites": [["Sb", "2a", 0, 0.1222, 0], ["Sb", "2a", 0.4669, 0.3652, 0.3994], ["P", "2a", 0.1912, 0.102, 0.3428], ["P", "2a", 0.3269, 0.3908, 0.0564], ["P", "2a", 0.5838, 0.0455, 0.3632], ["P", "2a", 0.6064, 0.1911, 0.7445], ["P", "2a", 0.6705, 0.3302, 0.99], ["O", "2a", 0.0754, 0.0586, 0.4285], ["O", "2a", 0.1043, 0.0502, 0.1966], ["O", "2a", 0.1806, 0.2867, 0.9921], ["O", "2a", 0.2208, 0.2438, 0.3459], ["O", "2a", 0.2987, 0.502, 0.9588], ["O", "2a", 0.3386, 0.4313, 0.198], ["O", "2a", 0.4003, 0.0312, 0.41], ["O", "2a", 0.5308, 0.0488, 0.7351], ["O", "2a", 0.5096, 0.2545, 0.6133], ["O", "2a", 0.542, 0.3317, 0.0815], ["O", "2a", 0.5373, 0.2468, 0.8615], ["O", "2a", 0.5958, 0.1752, 0.3156], ["O", "2a", 0.7026, 0.4571, 0.9437], ["O", "2a", 0.7531, 0.0115, 0.9798], ["O", "2a", 0.8302, 0.188, 0.8021], ["O", "2a", 0.8505, 0.2524, 0.0705]], "relaxed_in": "r²SCAN", "before_relaxation": {"source": "a calculated one from the Materials Project", "space_group": "Pc", "cell": {"a": 7.565, "b": 10.444, "c": 10.702, "beta": 110.76}, "sites": [["Sb", "2a", 0, 0.129, 0], ["Sb", "2a", 0.4554, 0.3588, 0.39], ["P", "2a", 0.1915, 0.088, 0.3391], ["P", "2a", 0.3354, 0.3827, 0.0477], ["P", "2a", 0.5795, 0.0328, 0.3627], ["P", "2a", 0.6296, 0.2051, 0.7437], ["P", "2a", 0.6845, 0.352, 0.9903], ["O", "2a", 0.0794, 0.0408, 0.4246], ["O", "2a", 0.1072, 0.0408, 0.1933], ["O", "2a", 0.213, 0.2647, 0.9878], ["O", "2a", 0.2153, 0.2328, 0.3506], ["O", "2a", 0.2966, 0.493, 0.9466], ["O", "2a", 0.3349, 0.4238, 0.1846], ["O", "2a", 0.3953, 0.0158, 0.4039], ["O", "2a", 0.5378, 0.0649, 0.7373], ["O", "2a", 0.5449, 0.2676, 0.6118], ["O", "2a", 0.5533, 0.3346, 0.0763], ["O", "2a", 0.5655, 0.2748, 0.8551], ["O", "2a", 0.5886, 0.1662, 0.3157], ["O", "2a", 0.7059, 0.4889, 0.957], ["O", "2a", 0.7434, 0.0221, 0.9797], ["O", "2a", 0.8458, 0.1926, 0.8002], ["O", "2a", 0.8678, 0.2812, 0.0663]]}}, "values": {"formation_energy_eV_per_atom": -2.027, "energy_above_hull_meV_per_atom": 54, "cohesive_energy_eV_per_atom": 4.96, "band_gap_eV": 0.68, "gap_is_direct": false, "least_direct_gap_eV": 1.45, "density_g_per_cm3": 2.87, "volume_Å3_per_atom": 16.46, "magnetic_order": "ferromagnetic", "kind_of_order_is_decided_in_this_method": false, "net_moment_μB_per_formula_unit": 1.0, "formation_energy_with_spin_orbit_eV_per_atom": -2.022, "band_gap_with_spin_orbit_eV": 0.68, "dimensions_of_bonding": 3, "is_polar": true, "nearest_neighbours_Å": {"P–O": 1.46, "Sb–O": 2.06}, "neighbours": {"Sb1": "6 O at 2.06 to 2.20 Å [SbO₆ octahedron, angles 78 to 117°]", "Sb2": "6 O (3 at 2.10 to 2.11 and 3 at 2.45 to 2.51 Å)", "P1, P2, P3, P4 and P5": "4 O at 1.46 to 1.62 Å", "O1, O2, O3, O4, O5, O6, O14, O15 and O16": "1 P at 1.51 to 1.53 Å and 1 Sb at 2.06 to 2.20 Å (P–O–Sb 124 to 153°)", "O7, O8, O10 and O11": "2 P at 1.57 to 1.62 Å (124 to 132° apart)", "O9, O12 and O13": "1 P at 1.46 to 1.48 Å and 1 Sb at 2.45 to 2.51 Å (P–O–Sb 123 to 160°)"}, "lowest_mixture_of_other_formulas": [{"formula": "SbP2O7", "space_group": "Pna2_1", "share_of_atoms": 0.435, "formation_energy_eV_per_atom": -2.056, "structure_is_from": "the Materials Project"}, {"formula": "SbP5O14", "space_group": "Pnma", "share_of_atoms": 0.29, "formation_energy_eV_per_atom": -2.108, "structure_is_by_analogy": true}, {"formula": "Sb2P4O13", "space_group": "C2/c", "share_of_atoms": 0.275, "formation_energy_eV_per_atom": -2.09, "structure_is_by_analogy": true}], "energy_above_that_mixture_meV_per_atom": 54}, "notes_on_the_results": {"notes": ["DFT reaches this structure both by itself and after a learned potential has taken the relaxation's first steps. No distortion of lower symmetry was looked for, except any that an order of spins or orbitals brings, so the crystal may be unstable against one.", "Another state ties with parallel spins, which are shown by convention.", "Through its 6 O, each Sb shares corners with 6 P. Through their 4 O, P1 and P2 each share corners with 3 Sb and 1 P (P–O–P 126 to 132°). Through their 4 O, P3 to P5 each share corners with 2 Sb and 2 P (P–O–P 124 to 132°).", "The magnetic order is undecided, since the lowest states are too close to rank with confidence.", "The gap depends on the order: in r²SCAN and on the same k-points, another state, with opposed spins and no net moment, has a gap that is 0.15 eV wider.", "The band gap runs from the top of the valence bands at the zone-boundary point k = (0.5, 0, 0) in the majority spin to the bottom of the conduction bands at the zone-boundary point k = (0, 0.5, 0) in the other. The least direct gap within one spin lies at a point near k = (0, 0.22, 0). Here k is in the reciprocal axes of the conventional cell.", "Where a spin is spread over several atoms, as here, the gap in r²SCAN was typically about half of HSE06's in our tests.", "By the formula's charges, its Sb has a partly filled s shell, so in the real crystal those ions may split into two valences, and have no moments. In our tests the lowest forms of BaBiO₃, SrBiO₃ and BiO₂ had two Bi sites and no moments."]}, "run_times": {"relaxation_and_ground_state": ["The learned potential PET-MAD, first guess at the structure, which DFT may not use (46 atoms): 38 s on 4 vCPUs (AMD EPYC).", "r²SCAN single point, 19 runs: from 13 s (46 atoms, 20 k-points, light settings) to 1.7 min (92 atoms, 24 k-points, spin-polarised) on 16 vCPUs (AMD EPYC), summing to 12 min.", "r²SCAN relaxation, 3 runs (46 atoms, spin-polarised): from 99 s (20 k-points, 10 steps) to 2.4 min (24 k-points, 13 steps) on 16 vCPUs (AMD EPYC), summing to 6.3 min.", "r²SCAN single point with band energies, 4 runs (46 atoms, spin-polarised): from 64 s (20 k-points, bands at 19 k-points) to 2.9 min (48 k-points, bands at 76 k-points) on 16 vCPUs (AMD EPYC), summing to 7.4 min.", "r²SCAN+SOC single point with band energies (46 atoms, 20 k-points, bands at 19 k-points): 96 s on 16 vCPUs (AMD EPYC).", "Together these used 7.2 vCPU-hours."]}}